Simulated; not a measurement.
{"material": "MgIn on AlN(000-1)", "family": "contacts to nitride semiconductors", "design": {"semiconductor": "AlN", "face": "(000-1)", "contact": "MgIn"}, "name": "MgIn on AlN(000-1)", "semiconductor": "AlN", "semiconductor_face": "(000-1)", "contact": "MgIn", "contact_structure": "relaxed from COD 1538230", "contact_space_group": "P4/mmm", "spin": "none, so any magnetic order is left out", "terminating_element": null, "segregated_element": null, "method": "Periodic cells of alternating semiconductor and contact, each with two interfaces and its own orientation of the contact, which takes the strain. The learned potential PET-MAD chose each cell's endings and arrangement. Our DFT code then relaxed all but the semiconductor's middle in r²SCAN (PAW, 480 eV). That build's own runs of the bulk crystals set its energies and levels against tables of the crystals' lattices, energies of formation and HSE06 band edges. Those tables and the comparison with measurements were made beforehand, with older builds of our DFT code. The potential searched cell 2 twice, on slabs with 6 and with 12 Å of the contact, and the first structure was kept unless the second was over 0.02 J/m² lower by that potential. A barrier joins r²SCAN's Fermi level to the bulk's HSE06 band edges through the electrostatic potential in that middle, with spin–orbit coupling in the valence edge. It is the named face's, and the interface energy is the mean of that face's and the opposite one's. The interface energy is against the bulk semiconductor and the strained contact, whose strain energy is the learned potential's, at the chemical potentials given, which are in the middle of any range that is left free, and against the pure element for any added atoms. That with no reservoir has each cell at the potentials that favour it least, of those that the two crystals allow. A relaxation has settled once its forces are under 0.12 eV/Å and the next step promises under 0.03 eV, or once they are under 0.35 eV/Å and two steps have gained under 0.03 eV.", "check_against_measurements": {"summary": "This method failed its comparison with measurements on such contacts. Against published electron barriers of 13 contacts on GaN and AlN, it was 1.16 eV off (root mean square), though studies of n-type and p-type layers differ by more than that among themselves. Within one study, the difference between two contacts was 1.00 eV off, which is worse than the 0.42 eV of predicting none. AlGaN₂, BN, most compounds and interface energies are unchecked. That comparison came before the search was made to favour stoichiometric faces, and a rerun of most of its cases was still worse than predicting none. The calculated gaps of GaN and AlN are 3.15 and 5.61 eV, against a measured 3.43 (Liu et al., MRS Proceedings) and 6.02 (Physical Review B 82, 075208, 2010). So these values are this method's, and aren't known to be a real contact's.", "properties": {}}, "notes": ["on this polar face the barrier is rough, as the potential's slope in the semiconductor's middle is followed in a straight line to the face", "every interface is clean and at 0 K; the search lets the outer 3 to 4 Å of each crystal mix, which for a reactive metal can take up most or all of the contact, as that may be only 11 Å thick", "the search is short and can miss the lowest arrangement, and the barriers have no image lowering or band bending", "the k-mesh is shifted to leave out the zone's centre, so states at a band's very edge aren't sampled; a negative barrier means that the Fermi level lies in the band, and its size is rough", "VASP supplied the band edges' small steps from the k-mesh to the true extrema, and the spin–orbit shift", "in choosing the cells, any more or less N than a stoichiometric face has was priced at whichever end of the semiconductor's range of chemical potentials favours it least", "the search could add or remove outer atoms, so the element that meets the contact needn't be the one that usually ends this face"], "electron_barrier_eV": 1.7, "hole_barrier_eV": 3.91, "hse06_band_gap_eV": 5.61, "interface_energy_J_per_m2": 1.6, "interface_energy_with_no_reservoir_J_per_m2": 1.65, "values_are": "means over the cells", "cells_without_a_result": 0, "barrier_standard_error_eV": 0.31, "barrier_standard_error_is": "from these cells' scatter", "chemical_potentials_against_the_elements_eV": {"Al": -1.63, "N": -1.63, "Mg": -0.14, "In": -0.14}, "cells": [{"contact_face": "(101)", "contact_strains_percent": [-1.1, -3.4], "area_angstrom2": 33.4, "formula": "Al36In10Mg13N36", "electron_barrier_eV": 1.3, "hole_barrier_eV": 4.31, "interface_energy_J_per_m2": 1.56, "rough_electron_barrier_at_the_opposite_face_eV": 2.4, "k_mesh": [6, 6, 1], "largest_force_eV_per_angstrom": 0.071, "relaxation_settled": true, "thickest_mixed_layer_angstrom": 0.0, "contact_atoms": 23, "contact_atoms_over_3.6_angstrom_from_the_semiconductors": 16, "structure_from_the_learned_potential": {"lattice_angstrom": [[6.212, 0.0, 0.0], [3.106, 5.38, 0.0], [2.415, 2.744, 37.798]], "species": ["In", "In", "Mg", "Mg", "Mg", "Mg", "In", "In", "Al", "Al", "Al", "Al", "N", "N", "N", "N", "Al", "Al", "Al", "Al", "N", "N", "N", "N", "Al", "Al", "Al", "Al", "N", "N", "N", "N", "Al", "Al", "Al", "Al", "N", "N", "N", "N", "Al", "Al", "Al", "Al", "N", "N", "N", "N", "Al", "Al", "Al", "Al", "N", "N", "N", "N", "Al", "Al", "Al", "Al", "N", "N", "N", "N", "Al", "Al", "Al", "Al", "N", "N", "N", "N", "Al", "Al", "Al", "Al", "N", "N", "N", "N", "Mg", "Mg", "Mg", "In", "In", "Mg", "Mg", "In", "In", "Mg", "Mg", "In", "In", "Mg", "Mg"], "cartesian_positions_angstrom": [[0.446, 0.718, -15.639], [5.104, 3.408, -15.638], [2.018, 3.422, -15.471], [3.571, 0.732, -15.471], [6.279, 2.234, -13.014], [4.726, 4.924, -13.013], [7.836, 4.919, -12.833], [3.177, 2.229, -12.833], [6.196, 0.008, -10.254], [4.643, 2.698, -10.255], [1.577, 2.676, -10.236], [6.236, 5.366, -10.237], [6.22, 3.568, -9.676], [1.561, 0.878, -9.676], [4.657, 0.913, -9.649], [3.104, 3.603, -9.649], [1.554, 0.891, -7.738], [6.213, 3.581, -7.738], [4.66, 0.903, -7.73], [3.107, 3.593, -7.73], [1.555, 2.686, -7.186], [6.214, 5.375, -7.186], [6.212, 0.005, -7.176], [4.66, 2.695, -7.176], [0.001, 0.002, -5.257], [7.766, 2.688, -5.261], [6.213, 5.378, -5.261], [4.66, 2.692, -5.257], [4.658, 0.897, -4.692], [6.214, 3.586, -4.692], [1.555, 0.896, -4.692], [3.105, 3.587, -4.692], [4.659, 0.897, -2.781], [6.212, 3.586, -2.781], [1.553, 0.897, -2.781], [3.106, 3.586, -2.781], [0.0, 0.0, -2.193], [7.765, 2.69, -2.193], [6.212, 5.38, -2.193], [4.659, 2.69, -2.193], [0.0, 0.0, -0.294], [7.765, 2.69, -0.294], [6.212, 5.38, -0.294], [4.659, 2.69, -0.294], [4.659, 0.897, 0.294], [6.212, 3.586, 0.294], [1.553, 0.897, 0.294], [3.106, 3.586, 0.294], [4.659, 0.897, 2.193], [6.212, 3.586, 2.193], [1.553, 0.897, 2.193], [3.106, 3.586, 2.193], [0.0, 0.0, 2.781], [7.765, 2.69, 2.781], [6.212, 5.38, 2.781], [4.659, 2.69, 2.781], [-0.0, 0.001, 4.665], [7.766, 2.69, 4.67], [6.214, 5.38, 4.664], [4.66, 2.688, 4.665], [4.659, 0.896, 5.302], [6.207, 3.589, 5.283], [1.553, 0.891, 5.283], [3.11, 3.589, 5.283], [1.553, 0.889, 7.153], [3.111, 3.59, 7.152], [6.205, 3.59, 7.153], [4.658, 0.896, 7.183], [7.764, 2.689, 7.73], [4.658, 2.693, 7.819], [3.109, 5.377, 7.819], [6.209, 5.378, 7.821], [1.555, 2.691, 9.566], [4.658, 2.742, 9.688], [3.152, 5.352, 9.688], [6.171, 5.356, 9.692], [1.553, 0.956, 10.348], [6.263, 3.557, 10.348], [3.054, 3.556, 10.347], [4.661, 0.898, 10.443], [6.235, 1.811, 11.814], [7.768, 4.446, 11.839], [3.073, 1.818, 11.841], [4.663, 0.926, 14.31], [3.148, 3.643, 14.337], [6.19, 3.613, 14.426], [1.54, 0.918, 14.434], [7.675, 2.672, 16.949], [6.089, 5.34, 17.011], [4.545, 2.648, 16.995], [9.194, 5.356, 16.996], [6.018, 1.716, 19.642], [4.472, 4.41, 19.653], [2.896, 1.714, 19.59], [7.561, 4.395, 19.591]]}, "structure_relaxed_in_r2scan": {"lattice_angstrom": [[6.212, 0.0, 0.0], [3.106, 5.38, 0.0], [2.421, 2.776, 37.889]], "species": ["In", "In", "Mg", "Mg", "Mg", "Mg", "In", "In", "Al", "Al", "Al", "Al", "N", "N", "N", "N", "Al", "Al", "Al", "Al", "N", "N", "N", "N", "Al", "Al", "Al", "Al", "N", "N", "N", "N", "Al", "Al", "Al", "Al", "N", "N", "N", "N", "Al", "Al", "Al", "Al", "N", "N", "N", "N", "Al", "Al", "Al", "Al", "N", "N", "N", "N", "Al", "Al", "Al", "Al", "N", "N", "N", "N", "Al", "Al", "Al", "Al", "N", "N", "N", "N", "Al", "Al", "Al", "Al", "N", "N", "N", "N", "Mg", "Mg", "Mg", "In", "In", "Mg", "Mg", "In", "In", "Mg", "Mg", "In", "In", "Mg", "Mg"], "cartesian_positions_angstrom": [[0.489, 0.72, -15.655], [5.163, 3.422, -15.667], [2.072, 3.426, -15.496], [3.623, 0.74, -15.495], [6.332, 2.268, -13.039], [4.778, 4.961, -13.037], [7.891, 4.955, -12.845], [3.229, 2.26, -12.855], [6.187, 0.007, -10.295], [4.63, 2.692, -10.297], [1.569, 2.675, -10.294], [6.226, 5.363, -10.295], [6.208, 3.565, -9.684], [1.552, 0.879, -9.682], [4.646, 0.908, -9.65], [3.094, 3.602, -9.65], [1.547, 0.888, -7.773], [6.205, 3.577, -7.774], [4.652, 0.9, -7.759], [3.099, 3.59, -7.759], [1.547, 2.683, -7.174], [6.206, 5.372, -7.174], [6.206, 0.003, -7.164], [4.652, 2.692, -7.165], [-0.003, 0.001, -5.27], [7.762, 2.687, -5.275], [6.208, 5.377, -5.275], [4.656, 2.69, -5.271], [4.655, 0.896, -4.677], [6.21, 3.585, -4.676], [1.552, 0.895, -4.676], [3.102, 3.586, -4.677], [4.659, 0.897, -2.781], [6.212, 3.586, -2.781], [1.553, 0.897, -2.781], [3.106, 3.586, -2.781], [0.0, 0.0, -2.193], [7.765, 2.69, -2.193], [6.212, 5.38, -2.193], [4.659, 2.69, -2.193], [0.0, 0.0, -0.294], [7.765, 2.69, -0.294], [6.212, 5.38, -0.294], [4.659, 2.69, -0.294], [4.659, 0.897, 0.294], [6.212, 3.586, 0.294], [1.553, 0.897, 0.294], [3.106, 3.586, 0.294], [4.659, 0.897, 2.193], [6.212, 3.586, 2.193], [1.553, 0.897, 2.193], [3.106, 3.586, 2.193], [0.0, 0.0, 2.781], [7.765, 2.69, 2.781], [6.212, 5.38, 2.781], [4.659, 2.69, 2.781], [-0.002, 0.0, 4.676], [7.764, 2.689, 4.683], [6.212, 5.38, 4.676], [4.658, 2.688, 4.676], [4.658, 0.896, 5.285], [6.206, 3.589, 5.271], [1.552, 0.891, 5.271], [3.109, 3.588, 5.27], [1.551, 0.889, 7.167], [3.109, 3.589, 7.164], [6.204, 3.59, 7.167], [4.657, 0.896, 7.19], [7.762, 2.689, 7.704], [4.656, 2.691, 7.782], [3.105, 5.377, 7.782], [6.209, 5.378, 7.785], [1.549, 2.689, 9.571], [4.653, 2.734, 9.687], [3.142, 5.353, 9.687], [6.172, 5.358, 9.692], [1.548, 0.948, 10.286], [6.253, 3.559, 10.286], [3.054, 3.557, 10.289], [4.66, 0.897, 10.376], [6.244, 1.817, 11.859], [7.757, 4.432, 11.889], [3.053, 1.821, 11.89], [4.641, 0.908, 14.3], [3.162, 3.646, 14.367], [6.194, 3.601, 14.456], [1.537, 0.916, 14.46], [7.699, 2.674, 16.977], [6.092, 5.332, 17.051], [4.56, 2.65, 17.032], [9.214, 5.351, 17.032], [6.057, 1.741, 19.68], [4.504, 4.429, 19.717], [2.93, 1.73, 19.641], [7.594, 4.412, 19.642]]}}, {"contact_face": "(100)", "contact_strains_percent": [5.9, -2.1], "area_angstrom2": 58.5, "formula": "Al63In16Mg17N63", "electron_barrier_eV": 2.31, "hole_barrier_eV": 3.3, "interface_energy_J_per_m2": 1.46, "rough_electron_barrier_at_the_opposite_face_eV": 2.0, "k_mesh": [6, 4, 1], "largest_force_eV_per_angstrom": 0.057, "relaxation_settled": true, "thickest_mixed_layer_angstrom": 0.0, "contact_atoms": 33, "contact_atoms_over_3.6_angstrom_from_the_semiconductors": 24, "structure_from_the_learned_potential": {"lattice_angstrom": [[4.659, 2.69, 0.0], [-7.765, 8.069, 0.0], [2.118, -1.635, 36.025]], "species": ["In", "In", "In", "In", "Mg", "Mg", "Mg", "Mg", "In", "In", "In", "In", "Al", "Al", "Al", "Al", "Al", "Al", "Al", "N", "N", "N", "N", "N", "N", "N", "Al", "Al", "Al", "Al", "Al", "Al", "Al", "N", "N", "N", "N", "N", "N", "N", "Al", "Al", "Al", "Al", "Al", "Al", "Al", "N", "N", "N", "N", "N", "N", "N", "Al", "Al", "Al", "Al", "Al", "Al", "Al", "N", "N", "N", "N", "N", "N", "N", "Al", "Al", "Al", "Al", "Al", "Al", "Al", "N", "N", "N", "N", "N", "N", "N", "Al", "Al", "Al", "Al", "Al", "Al", "Al", "N", "N", "N", "N", "N", "N", "N", "Al", "Al", "Al", "Al", "Al", "Al", "Al", "N", "N", "N", "N", "N", "N", "N", "Al", "Al", "Al", "Al", "Al", "Al", "Al", "N", "N", "N", "N", "N", "N", "N", "Al", "Al", "Al", "Al", "Al", "Al", "Al", "N", "N", "N", "N", "N", "N", "N", "Mg", "Mg", "Mg", "Mg", "Mg", "In", "In", "In", "In", "Mg", "Mg", "Mg", "Mg", "In", "In", "In", "In", "Mg", "Mg", "Mg", "Mg"], "cartesian_positions_angstrom": [[-3.525, 5.22, -15.895], [-1.981, 9.364, -15.905], [-0.481, 3.912, -15.773], [2.694, 2.6, -15.779], [-4.242, 7.933, -14.374], [-1.207, 6.682, -14.264], [0.315, 1.318, -14.103], [1.809, 5.1, -13.931], [-3.568, 5.36, -12.91], [-6.557, 6.694, -12.795], [-0.697, 4.009, -12.748], [2.829, 2.281, -12.745], [0.01, 5.346, -10.253], [-4.694, 8.067, -10.198], [-3.126, 10.726, -10.244], [-1.564, 8.106, -10.235], [-1.511, 2.716, -10.222], [1.588, 2.684, -10.217], [-3.117, 5.384, -10.23], [-1.538, 6.291, -9.728], [-3.098, 3.573, -9.701], [1.522, 0.882, -9.667], [3.127, 3.615, -9.66], [-3.144, 8.946, -9.638], [-4.667, 6.286, -9.646], [0.044, 3.574, -9.616], [-1.546, 6.28, -7.76], [-3.102, 3.582, -7.748], [1.541, 0.893, -7.72], [3.112, 3.594, -7.723], [-3.117, 8.962, -7.711], [-4.662, 6.277, -7.722], [0.014, 3.585, -7.706], [-3.097, 5.378, -7.205], [-1.556, 8.064, -7.187], [0.002, 5.387, -7.191], [-3.11, 10.756, -7.172], [-1.552, 2.695, -7.179], [1.566, 2.685, -7.174], [-4.67, 8.067, -7.174], [-4.662, 8.067, -5.252], [-3.101, 5.378, -5.267], [-1.553, 8.065, -5.259], [-1.553, 2.692, -5.255], [0.001, 5.384, -5.262], [-0.0, -0.001, -5.25], [1.558, 2.689, -5.251], [1.552, 0.895, -4.691], [-4.658, 6.271, -4.7], [-3.106, 8.963, -4.696], [-3.106, 3.588, -4.697], [-1.554, 6.274, -4.696], [3.107, 3.588, -4.692], [0.002, 3.589, -4.699], [1.553, 0.897, -2.781], [-4.659, 6.276, -2.781], [-3.106, 8.966, -2.781], [-3.106, 3.586, -2.781], [-1.553, 6.276, -2.781], [3.106, 3.586, -2.781], [0.0, 3.586, -2.781], [-4.659, 8.069, -2.193], [-3.106, 5.38, -2.193], [-1.553, 8.069, -2.193], [-1.553, 2.69, -2.193], [0.0, 5.38, -2.193], [0.0, 0.0, -2.193], [1.553, 2.69, -2.193], [-4.659, 8.069, -0.294], [-3.106, 5.38, -0.294], [-1.553, 8.069, -0.294], [-1.553, 2.69, -0.294], [0.0, 5.38, -0.294], [0.0, 0.0, -0.294], [1.553, 2.69, -0.294], [1.553, 0.897, 0.294], [-4.659, 6.276, 0.294], [-3.106, 8.966, 0.294], [-3.106, 3.586, 0.294], [-1.553, 6.276, 0.294], [3.106, 3.586, 0.294], [0.0, 3.586, 0.294], [1.553, 0.897, 2.193], [-4.659, 6.276, 2.193], [-3.106, 8.966, 2.193], [-3.106, 3.586, 2.193], [-1.553, 6.276, 2.193], [3.106, 3.586, 2.193], [0.0, 3.586, 2.193], [-4.659, 8.069, 2.781], [-3.106, 5.38, 2.781], [-1.553, 8.069, 2.781], [-1.553, 2.69, 2.781], [0.0, 5.38, 2.781], [0.0, 0.0, 2.781], [1.553, 2.69, 2.781], [-4.654, 8.065, 4.67], [-3.11, 5.374, 4.678], [-1.551, 8.064, 4.677], [-1.556, 2.696, 4.674], [-0.003, 5.38, 4.681], [0.004, 0.004, 4.666], [1.556, 2.696, 4.666], [1.56, 0.903, 5.267], [-4.661, 6.274, 5.289], [-3.105, 8.972, 5.27], [-3.109, 3.582, 5.297], [-1.562, 6.269, 5.287], [3.11, 3.591, 5.274], [0.003, 3.582, 5.285], [-6.182, 8.984, 7.137], [3.125, 3.607, 7.148], [-3.094, 8.973, 7.146], [-4.666, 6.26, 7.183], [0.001, 3.589, 7.168], [-1.59, 6.252, 7.182], [-3.127, 3.582, 7.197], [0.03, 0.028, 7.754], [-4.647, 8.083, 7.762], [-0.029, 5.363, 7.786], [-3.137, 5.359, 7.825], [-1.575, 8.055, 7.766], [1.585, 2.702, 7.784], [-1.544, 2.689, 7.797], [-7.68, 8.109, 9.601], [-4.583, 8.047, 9.624], [1.612, 2.75, 9.641], [-0.075, 5.372, 9.672], [-1.566, 2.749, 9.675], [-1.582, 8.021, 9.644], [-3.197, 5.323, 9.762], [-3.159, 3.495, 10.31], [-1.634, 6.249, 10.297], [-3.088, 9.049, 10.308], [-4.746, 6.303, 10.279], [0.061, 3.557, 10.358], [3.199, 3.601, 10.402], [-6.143, 8.999, 10.402], [-4.555, 9.849, 11.704], [-6.03, 6.982, 11.783], [-0.028, 1.921, 11.77], [1.31, 4.845, 11.957], [-1.902, 6.286, 12.322], [0.276, 7.699, 13.822], [-1.382, 3.696, 13.862], [-3.052, 8.88, 14.027], [1.676, 2.382, 14.064], [-5.386, 7.652, 15.362], [-0.625, 0.952, 15.347], [0.926, 5.049, 15.364], [-2.155, 6.336, 15.455], [-2.996, 9.038, 17.045], [-4.513, 5.009, 16.951], [1.682, 2.298, 17.057], [-1.384, 3.614, 16.962], [-5.299, 7.705, 18.638], [-2.186, 6.344, 18.554], [-0.657, 0.917, 18.667], [0.907, 4.992, 18.569]]}, "structure_relaxed_in_r2scan": {"lattice_angstrom": [[4.659, 2.69, 0.0], [-7.765, 8.069, 0.0], [2.077, -1.6, 35.894]], "species": ["In", "In", "In", "In", "Mg", "Mg", "Mg", "Mg", "In", "In", "In", "In", "Al", "Al", "Al", "Al", "Al", "Al", "Al", "N", "N", "N", "N", "N", "N", "N", "Al", "Al", "Al", "Al", "Al", "Al", "Al", "N", "N", "N", "N", "N", "N", "N", "Al", "Al", "Al", "Al", "Al", "Al", "Al", "N", "N", "N", "N", "N", "N", "N", "Al", "Al", "Al", "Al", "Al", "Al", "Al", "N", "N", "N", "N", "N", "N", "N", "Al", "Al", "Al", "Al", "Al", "Al", "Al", "N", "N", "N", "N", "N", "N", "N", "Al", "Al", "Al", "Al", "Al", "Al", "Al", "N", "N", "N", "N", "N", "N", "N", "Al", "Al", "Al", "Al", "Al", "Al", "Al", "N", "N", "N", "N", "N", "N", "N", "Al", "Al", "Al", "Al", "Al", "Al", "Al", "N", "N", "N", "N", "N", "N", "N", "Al", "Al", "Al", "Al", "Al", "Al", "Al", "N", "N", "N", "N", "N", "N", "N", "Mg", "Mg", "Mg", "Mg", "Mg", "In", "In", "In", "In", "Mg", "Mg", "Mg", "Mg", "In", "In", "In", "In", "Mg", "Mg", "Mg", "Mg"], "cartesian_positions_angstrom": [[-3.388, 5.23, -15.827], [-1.921, 9.388, -15.795], [-0.452, 3.897, -15.73], [2.811, 2.539, -15.7], [-4.134, 7.915, -14.254], [-1.091, 6.679, -14.208], [0.399, 1.315, -14.079], [1.876, 5.075, -13.953], [-3.439, 5.316, -12.927], [-6.414, 6.699, -12.75], [-0.61, 3.967, -12.711], [2.903, 2.294, -12.71], [0.009, 5.343, -10.298], [-4.721, 8.066, -10.27], [-3.141, 10.717, -10.297], [-1.572, 8.122, -10.278], [-1.504, 2.724, -10.267], [1.592, 2.683, -10.256], [-3.119, 5.388, -10.279], [-1.538, 6.298, -9.727], [-3.098, 3.577, -9.7], [1.504, 0.883, -9.666], [3.123, 3.623, -9.653], [-3.166, 8.938, -9.644], [-4.665, 6.289, -9.645], [0.051, 3.575, -9.607], [-1.548, 6.282, -7.794], [-3.102, 3.584, -7.78], [1.537, 0.891, -7.754], [3.11, 3.597, -7.751], [-3.127, 8.96, -7.747], [-4.664, 6.279, -7.752], [0.015, 3.586, -7.728], [-3.099, 5.381, -7.193], [-1.561, 8.066, -7.18], [0.001, 5.391, -7.18], [-3.113, 10.755, -7.163], [-1.553, 2.697, -7.164], [1.565, 2.683, -7.16], [-4.675, 8.067, -7.16], [-4.664, 8.067, -5.264], [-3.102, 5.38, -5.282], [-1.556, 8.066, -5.274], [-1.555, 2.693, -5.266], [-0.001, 5.386, -5.274], [-0.002, -0.001, -5.264], [1.557, 2.688, -5.262], [1.55, 0.896, -4.676], [-4.659, 6.272, -4.687], [-3.107, 8.964, -4.682], [-3.107, 3.59, -4.683], [-1.555, 6.276, -4.683], [3.107, 3.589, -4.678], [0.002, 3.59, -4.685], [1.553, 0.897, -2.781], [-4.659, 6.276, -2.781], [-3.106, 8.966, -2.781], [-3.106, 3.586, -2.781], [-1.553, 6.276, -2.781], [3.106, 3.586, -2.781], [0.0, 3.586, -2.781], [-4.659, 8.069, -2.193], [-3.106, 5.38, -2.193], [-1.553, 8.069, -2.193], [-1.553, 2.69, -2.193], [0.0, 5.38, -2.193], [0.0, 0.0, -2.193], [1.553, 2.69, -2.193], [-4.659, 8.069, -0.294], [-3.106, 5.38, -0.294], [-1.553, 8.069, -0.294], [-1.553, 2.69, -0.294], [0.0, 5.38, -0.294], [0.0, 0.0, -0.294], [1.553, 2.69, -0.294], [1.553, 0.897, 0.294], [-4.659, 6.276, 0.294], [-3.106, 8.966, 0.294], [-3.106, 3.586, 0.294], [-1.553, 6.276, 0.294], [3.106, 3.586, 0.294], [0.0, 3.586, 0.294], [1.553, 0.897, 2.193], [-4.659, 6.276, 2.193], [-3.106, 8.966, 2.193], [-3.106, 3.586, 2.193], [-1.553, 6.276, 2.193], [3.106, 3.586, 2.193], [0.0, 3.586, 2.193], [-4.659, 8.069, 2.781], [-3.106, 5.38, 2.781], [-1.553, 8.069, 2.781], [-1.553, 2.69, 2.781], [0.0, 5.38, 2.781], [0.0, 0.0, 2.781], [1.553, 2.69, 2.781], [-4.652, 8.065, 4.681], [-3.112, 5.374, 4.688], [-1.552, 8.063, 4.687], [-1.556, 2.697, 4.684], [-0.005, 5.379, 4.691], [0.006, 0.004, 4.674], [1.555, 2.697, 4.674], [1.561, 0.905, 5.252], [-4.661, 6.274, 5.277], [-3.103, 8.973, 5.26], [-3.111, 3.582, 5.286], [-1.563, 6.268, 5.277], [3.111, 3.59, 5.261], [0.003, 3.582, 5.276], [-6.182, 8.988, 7.136], [3.128, 3.605, 7.15], [-3.092, 8.974, 7.155], [-4.666, 6.259, 7.19], [0.001, 3.587, 7.18], [-1.588, 6.252, 7.19], [-3.13, 3.58, 7.204], [0.035, 0.03, 7.726], [-4.65, 8.082, 7.725], [-0.031, 5.364, 7.769], [-3.136, 5.359, 7.802], [-1.573, 8.053, 7.744], [1.589, 2.704, 7.757], [-1.551, 2.687, 7.767], [-7.662, 8.11, 9.597], [-4.597, 8.062, 9.604], [1.62, 2.758, 9.639], [-0.079, 5.352, 9.682], [-1.568, 2.727, 9.665], [-1.597, 8.028, 9.647], [-3.2, 5.325, 9.762], [-3.162, 3.492, 10.27], [-1.636, 6.25, 10.277], [-3.1, 9.045, 10.24], [-4.751, 6.312, 10.226], [0.045, 3.543, 10.284], [3.221, 3.596, 10.352], [-6.128, 9.01, 10.355], [-4.528, 9.871, 11.688], [-5.897, 6.964, 11.856], [-0.012, 1.973, 11.767], [1.324, 5.075, 12.091], [-1.891, 6.297, 12.327], [0.295, 7.726, 13.834], [-1.298, 3.738, 13.869], [-3.003, 8.892, 13.967], [1.682, 2.44, 14.026], [-5.344, 7.687, 15.346], [-0.596, 0.966, 15.338], [0.997, 5.102, 15.39], [-2.12, 6.351, 15.449], [-2.966, 9.051, 16.984], [-4.493, 5.067, 16.911], [1.696, 2.312, 17.003], [-1.275, 3.647, 16.941], [-5.267, 7.736, 18.575], [-2.158, 6.358, 18.524], [-0.629, 0.891, 18.599], [0.989, 5.073, 18.52]]}}, {"contact_face": "(111)", "contact_strains_percent": [0.8, -1.6], "area_angstrom2": 66.8, "formula": "Al72In16Mg18N72", "electron_barrier_eV": 1.48, "hole_barrier_eV": 4.13, "interface_energy_J_per_m2": 1.79, "rough_electron_barrier_at_the_opposite_face_eV": 2.26, "k_mesh": [6, 2, 1], "largest_force_eV_per_angstrom": 0.095, "relaxation_settled": true, "thickest_mixed_layer_angstrom": 0.0, "contact_atoms": 34, "contact_atoms_over_3.6_angstrom_from_the_semiconductors": 19, "structure_from_the_learned_potential": {"lattice_angstrom": [[4.659, 2.69, 0.0], [-6.212, 10.759, 0.0], [-0.021, -4.147, 34.461]], "species": ["Mg", "Mg", "Mg", "Mg", "Mg", "Mg", "In", "In", "In", "In", "Al", "Al", "Al", "Al", "Al", "Al", "Al", "Al", "N", "N", "N", "N", "N", "N", "N", "N", "Al", "Al", "Al", "Al", "Al", "Al", "Al", "Al", "N", "N", "N", "N", "N", "N", "N", "N", "Al", "Al", "Al", "Al", "Al", "Al", "Al", "Al", "N", "N", "N", "N", "N", "N", "N", "N", "Al", "Al", "Al", "Al", "Al", "Al", "Al", "Al", "N", "N", "N", "N", "N", "N", "N", "N", "Al", "Al", "Al", "Al", "Al", "Al", "Al", "Al", "N", "N", "N", "N", "N", "N", "N", "N", "Al", "Al", "Al", "Al", "Al", "Al", "Al", "Al", "N", "N", "N", "N", "N", "N", "N", "N", "Al", "Al", "Al", "Al", "Al", "Al", "Al", "Al", "N", "N", "N", "N", "N", "N", "N", "N", "Al", "Al", "Al", "Al", "Al", "Al", "Al", "Al", "N", "N", "N", "N", "N", "N", "N", "N", "Al", "Al", "Al", "Al", "Al", "Al", "Al", "Al", "N", "N", "N", "N", "N", "N", "N", "N", "Mg", "Mg", "Mg", "Mg", "Mg", "Mg", "In", "In", "In", "In", "In", "In", "Mg", "Mg", "Mg", "In", "In", "In", "Mg", "Mg", "Mg", "In", "In", "In"], "cartesian_positions_angstrom": [[-2.744, 10.899, -15.298], [2.908, 5.084, -14.968], [-3.048, 7.279, -13.694], [0.076, 7.161, -13.294], [-4.614, 9.814, -13.016], [3.1, 1.932, -13.025], [-1.701, 4.754, -12.907], [0.096, 1.658, -12.764], [1.387, 4.418, -12.696], [-1.502, 9.878, -12.76], [-1.539, 8.107, -10.283], [-0.022, 10.767, -10.245], [-3.103, 10.765, -10.261], [4.652, 2.704, -10.236], [-3.075, 5.359, -10.253], [0.014, 5.354, -10.237], [3.103, 5.356, -10.198], [1.534, 2.688, -10.182], [-1.537, 6.302, -9.722], [0.033, 8.964, -9.703], [-3.112, 8.959, -9.694], [-4.654, 11.65, -9.647], [1.553, 6.273, -9.656], [3.093, 3.572, -9.623], [-1.559, 11.666, -9.655], [-0.021, 3.578, -9.621], [-1.549, 6.287, -7.756], [-3.106, 8.966, -7.75], [0.01, 8.969, -7.751], [-1.556, 11.659, -7.73], [-4.658, 11.65, -7.72], [1.553, 6.277, -7.725], [3.104, 3.58, -7.705], [-0.008, 3.585, -7.704], [-1.546, 8.075, -7.202], [-3.097, 5.386, -7.194], [-4.656, 8.068, -7.193], [-0.006, 5.388, -7.182], [-3.103, 10.752, -7.181], [1.548, 2.684, -7.166], [4.661, 2.686, -7.167], [3.098, 5.376, -7.165], [-4.656, 8.069, -5.265], [-3.104, 10.756, -5.259], [1.556, 8.073, -5.264], [-1.551, 8.071, -5.269], [3.103, 5.379, -5.249], [-0.002, 5.384, -5.258], [0.002, -0.003, -5.251], [1.552, 2.687, -5.25], [-1.551, 11.652, -4.694], [1.555, 0.893, -4.69], [0.001, 8.965, -4.699], [-3.104, 8.963, -4.696], [1.55, 6.28, -4.694], [-1.554, 6.28, -4.696], [3.106, 3.584, -4.69], [-0.002, 3.588, -4.692], [-1.553, 11.656, -2.781], [1.553, 0.897, -2.781], [0.0, 8.966, -2.781], [-3.106, 8.966, -2.781], [1.553, 6.276, -2.781], [-1.553, 6.276, -2.781], [3.106, 3.586, -2.781], [0.0, 3.586, -2.781], [-4.659, 8.069, -2.193], [-3.106, 10.759, -2.193], [1.553, 8.069, -2.193], [-1.553, 8.069, -2.193], [3.106, 5.38, -2.193], [0.0, 5.38, -2.193], [0.0, 0.0, -2.193], [1.553, 2.69, -2.193], [-4.659, 8.069, -0.294], [-3.106, 10.759, -0.294], [1.553, 8.069, -0.294], [-1.553, 8.069, -0.294], [3.106, 5.38, -0.294], [0.0, 5.38, -0.294], [0.0, 0.0, -0.294], [1.553, 2.69, -0.294], [-1.553, 11.656, 0.294], [1.553, 0.897, 0.294], [0.0, 8.966, 0.294], [-3.106, 8.966, 0.294], [1.553, 6.276, 0.294], [-1.553, 6.276, 0.294], [3.106, 3.586, 0.294], [0.0, 3.586, 0.294], [-1.553, 11.656, 2.193], [1.553, 0.897, 2.193], [0.0, 8.966, 2.193], [-3.106, 8.966, 2.193], [1.553, 6.276, 2.193], [-1.553, 6.276, 2.193], [3.106, 3.586, 2.193], [0.0, 3.586, 2.193], [-4.659, 8.069, 2.781], [-3.106, 10.759, 2.781], [1.553, 8.069, 2.781], [-1.553, 8.069, 2.781], [3.106, 5.38, 2.781], [0.0, 5.38, 2.781], [0.0, 0.0, 2.781], [1.553, 2.69, 2.781], [-4.656, 8.07, 4.667], [-3.102, 10.76, 4.666], [1.552, 8.068, 4.669], [-1.552, 8.066, 4.665], [3.108, 5.378, 4.668], [-0.001, 5.38, 4.67], [0.001, 0.003, 4.665], [1.552, 2.691, 4.668], [-1.549, 11.66, 5.284], [1.556, 0.894, 5.285], [-0.004, 8.967, 5.288], [-3.102, 8.966, 5.284], [1.555, 6.273, 5.283], [-1.558, 6.276, 5.291], [3.105, 3.583, 5.29], [-0.0, 3.588, 5.288], [-3.092, 8.966, 7.155], [-1.54, 11.67, 7.156], [1.557, 0.898, 7.156], [-0.008, 8.964, 7.162], [1.554, 6.268, 7.158], [-0.007, 3.59, 7.166], [3.1, 3.582, 7.168], [-1.566, 6.272, 7.17], [-3.086, 10.761, 7.782], [-4.647, 8.08, 7.786], [-0.004, 5.394, 7.784], [1.529, 8.057, 7.787], [1.54, 2.679, 7.793], [-1.548, 2.678, 7.795], [0.008, 0.011, 7.804], [-1.555, 8.065, 7.818], [-3.051, 10.77, 9.63], [-4.642, 8.089, 9.639], [1.494, 8.021, 9.653], [1.492, 2.685, 9.662], [0.003, 5.432, 9.653], [0.007, 0.059, 9.672], [-1.511, 2.65, 9.668], [-1.531, 8.013, 9.692], [-1.639, 6.22, 10.332], [-0.005, 3.662, 10.336], [3.049, 3.537, 10.353], [-1.52, 11.698, 10.369], [-0.015, 9.022, 10.365], [1.607, 6.232, 10.367], [-4.589, 11.622, 10.378], [-3.081, 8.978, 10.409], [-1.525, 4.479, 11.733], [3.044, 1.89, 11.78], [-4.662, 9.917, 11.833], [1.544, 4.547, 11.887], [-3.146, 6.987, 11.941], [-1.524, 9.641, 11.901], [-0.621, 7.11, 13.496], [-0.414, 2.413, 13.576], [-1.638, 11.578, 14.039], [-3.256, 8.999, 14.467], [2.386, 2.908, 14.559], [-2.574, 4.717, 14.503], [0.863, 0.515, 15.688], [0.328, 4.932, 15.436], [-0.208, 9.352, 15.696], [-2.463, 11.559, 16.805], [3.242, 5.273, 16.569], [-1.906, 6.966, 16.428], [1.559, 3.129, 17.785], [0.897, 6.956, 17.751], [-4.126, 9.107, 17.72], [-0.084, 0.69, 18.77], [-0.796, 4.626, 18.797], [-1.19, 9.404, 18.856]]}, "structure_relaxed_in_r2scan": {"lattice_angstrom": [[4.659, 2.69, 0.0], [-6.212, 10.759, 0.0], [-0.143, -3.926, 34.407]], "species": ["Mg", "Mg", "Mg", "Mg", "Mg", "Mg", "In", "In", "In", "In", "Al", "Al", "Al", "Al", "Al", "Al", "Al", "Al", "N", "N", "N", "N", "N", "N", "N", "N", "Al", "Al", "Al", "Al", "Al", "Al", "Al", "Al", "N", "N", "N", "N", "N", "N", "N", "N", "Al", "Al", "Al", "Al", "Al", "Al", "Al", "Al", "N", "N", "N", "N", "N", "N", "N", "N", "Al", "Al", "Al", "Al", "Al", "Al", "Al", "Al", "N", "N", "N", "N", "N", "N", "N", "N", "Al", "Al", "Al", "Al", "Al", "Al", "Al", "Al", "N", "N", "N", "N", "N", "N", "N", "N", "Al", "Al", "Al", "Al", "Al", "Al", "Al", "Al", "N", "N", "N", "N", "N", "N", "N", "N", "Al", "Al", "Al", "Al", "Al", "Al", "Al", "Al", "N", "N", "N", "N", "N", "N", "N", "N", "Al", "Al", "Al", "Al", "Al", "Al", "Al", "Al", "N", "N", "N", "N", "N", "N", "N", "N", "Al", "Al", "Al", "Al", "Al", "Al", "Al", "Al", "N", "N", "N", "N", "N", "N", "N", "N", "Mg", "Mg", "Mg", "Mg", "Mg", "Mg", "In", "In", "In", "In", "In", "In", "Mg", "Mg", "Mg", "In", "In", "In", "Mg", "Mg", "Mg", "In", "In", "In"], "cartesian_positions_angstrom": [[-2.641, 10.714, -15.33], [2.965, 4.96, -14.98], [-2.972, 7.208, -14.0], [0.059, 7.122, -13.244], [-4.525, 9.756, -12.986], [3.12, 1.865, -13.114], [-1.691, 4.668, -12.895], [0.092, 1.632, -12.76], [1.452, 4.417, -12.679], [-1.434, 9.83, -12.762], [-1.519, 8.109, -10.319], [-0.031, 10.773, -10.297], [-3.115, 10.762, -10.314], [4.654, 2.711, -10.281], [-3.072, 5.343, -10.274], [0.014, 5.348, -10.29], [3.096, 5.36, -10.282], [1.523, 2.701, -10.23], [-1.54, 6.302, -9.717], [0.045, 8.973, -9.691], [-3.106, 8.952, -9.7], [-4.657, 11.657, -9.647], [1.546, 6.266, -9.641], [3.093, 3.571, -9.629], [-1.57, 11.67, -9.662], [-0.031, 3.579, -9.619], [-1.546, 6.287, -7.788], [-3.105, 8.966, -7.786], [0.013, 8.97, -7.779], [-1.558, 11.66, -7.764], [-4.66, 11.652, -7.751], [1.551, 6.273, -7.75], [3.1, 3.581, -7.74], [-0.014, 3.583, -7.735], [-1.546, 8.077, -7.19], [-3.095, 5.388, -7.181], [-4.655, 8.071, -7.183], [-0.009, 5.386, -7.166], [-3.104, 10.753, -7.172], [1.545, 2.685, -7.154], [4.657, 2.686, -7.158], [3.096, 5.374, -7.149], [-4.658, 8.069, -5.28], [-3.104, 10.755, -5.273], [1.555, 8.074, -5.277], [-1.552, 8.072, -5.282], [3.102, 5.378, -5.26], [-0.005, 5.384, -5.269], [0.0, -0.003, -5.265], [1.551, 2.687, -5.262], [-1.552, 11.652, -4.679], [1.555, 0.893, -4.676], [-0.0, 8.966, -4.685], [-3.105, 8.963, -4.682], [1.55, 6.281, -4.678], [-1.555, 6.281, -4.68], [3.106, 3.584, -4.673], [-0.002, 3.59, -4.676], [-1.553, 11.656, -2.781], [1.553, 0.897, -2.781], [0.0, 8.966, -2.781], [-3.106, 8.966, -2.781], [1.553, 6.276, -2.781], [-1.553, 6.276, -2.781], [3.106, 3.586, -2.781], [0.0, 3.586, -2.781], [-4.659, 8.069, -2.193], [-3.106, 10.759, -2.193], [1.553, 8.069, -2.193], [-1.553, 8.069, -2.193], [3.106, 5.38, -2.193], [0.0, 5.38, -2.193], [0.0, 0.0, -2.193], [1.553, 2.69, -2.193], [-4.659, 8.069, -0.294], [-3.106, 10.759, -0.294], [1.553, 8.069, -0.294], [-1.553, 8.069, -0.294], [3.106, 5.38, -0.294], [0.0, 5.38, -0.294], [0.0, 0.0, -0.294], [1.553, 2.69, -0.294], [-1.553, 11.656, 0.294], [1.553, 0.897, 0.294], [0.0, 8.966, 0.294], [-3.106, 8.966, 0.294], [1.553, 6.276, 0.294], [-1.553, 6.276, 0.294], [3.106, 3.586, 0.294], [0.0, 3.586, 0.294], [-1.553, 11.656, 2.193], [1.553, 0.897, 2.193], [0.0, 8.966, 2.193], [-3.106, 8.966, 2.193], [1.553, 6.276, 2.193], [-1.553, 6.276, 2.193], [3.106, 3.586, 2.193], [0.0, 3.586, 2.193], [-4.659, 8.069, 2.781], [-3.106, 10.759, 2.781], [1.553, 8.069, 2.781], [-1.553, 8.069, 2.781], [3.106, 5.38, 2.781], [0.0, 5.38, 2.781], [0.0, 0.0, 2.781], [1.553, 2.69, 2.781], [-4.656, 8.068, 4.678], [-3.101, 10.76, 4.678], [1.55, 8.07, 4.68], [-1.554, 8.066, 4.677], [3.105, 5.377, 4.678], [-0.003, 5.379, 4.682], [0.002, 0.001, 4.676], [1.552, 2.691, 4.677], [-1.547, 11.658, 5.274], [1.557, 0.896, 5.268], [-0.007, 8.966, 5.279], [-3.103, 8.966, 5.276], [1.554, 6.276, 5.266], [-1.559, 6.277, 5.281], [3.107, 3.581, 5.275], [-0.002, 3.584, 5.272], [-3.094, 8.963, 7.168], [-1.536, 11.67, 7.166], [1.56, 0.901, 7.157], [-0.011, 8.96, 7.175], [1.556, 6.268, 7.159], [-0.006, 3.587, 7.171], [3.1, 3.581, 7.172], [-1.569, 6.27, 7.183], [-3.088, 10.764, 7.745], [-4.648, 8.075, 7.764], [0.001, 5.39, 7.739], [1.526, 8.052, 7.759], [1.541, 2.681, 7.762], [-1.55, 2.677, 7.763], [0.012, 0.015, 7.763], [-1.558, 8.062, 7.792], [-3.046, 10.779, 9.618], [-4.642, 8.081, 9.649], [1.49, 8.025, 9.655], [1.491, 2.692, 9.66], [0.009, 5.424, 9.626], [0.015, 0.06, 9.653], [-1.517, 2.642, 9.663], [-1.553, 7.998, 9.698], [-1.621, 6.198, 10.251], [-0.013, 3.66, 10.26], [3.06, 3.528, 10.284], [-1.518, 11.715, 10.296], [-0.028, 9.005, 10.327], [1.604, 6.228, 10.313], [-4.586, 11.631, 10.328], [-3.086, 8.997, 10.337], [-1.482, 4.504, 11.725], [3.033, 1.918, 11.782], [-4.657, 9.9, 11.823], [1.526, 4.668, 11.996], [-3.333, 6.862, 12.169], [-1.6, 9.532, 11.934], [-0.666, 7.071, 13.414], [-0.456, 2.355, 13.484], [-1.618, 11.558, 13.967], [-3.302, 9.07, 14.468], [2.342, 2.86, 14.542], [-2.626, 4.665, 14.445], [0.807, 0.532, 15.659], [0.302, 4.906, 15.291], [-0.255, 9.355, 15.63], [-2.519, 11.593, 16.711], [3.213, 5.268, 16.417], [-1.963, 6.94, 16.309], [1.525, 3.169, 17.639], [0.89, 7.012, 17.55], [-4.148, 9.163, 17.603], [-0.17, 0.826, 18.775], [-0.791, 4.68, 18.676], [-1.201, 9.509, 18.808]]}}], "notes_on_the_results": {"notes": ["the search could add or remove atoms at the chemical potentials given, as if from a reservoir, and the interface energy includes what that gained; had the two crystals been their only source, with pure elements left over, the same cells would give 1.65 J/m², or less if those elements reacted in turn"]}, "run_times": ["structure search with the learned potential PET-MAD, 3 runs (95 to 178 atoms): 406 to 885 s each on 16 vCPUs (AMD EPYC, Intel Xeon).", "r²SCAN relaxation in our DFT code, 2 runs (95 to 178 atoms): 156 to 541 s each on 16 vCPUs (Intel Xeon).", "r²SCAN single point in our DFT code (95 atoms): 249 s on 16 vCPUs (Intel Xeon).", "r²SCAN single point in our DFT code (178 atoms): 126 s on 16 vCPUs (Intel Xeon).", "structure search with the learned potential PET-MAD (159 atoms): 948 s on 16 vCPUs (AMD EPYC).", "r²SCAN relaxation of a contact's cell in our DFT code (159 atoms): 222 s on 16 vCPUs (Intel Xeon).", "r²SCAN single point of a contact's cell in our DFT code (159 atoms): 168 s on 16 vCPUs (Intel Xeon).", "r²SCAN single point of the bulk semiconductor in our DFT code (4 atoms): 5 s on 16 vCPUs (Intel Xeon).", "r²SCAN single points of the bulk references in our DFT code, 3 runs (2 to 4 atoms): 5 to 7 s each on 8 vCPUs (AMD EPYC, Intel Xeon).", "r²SCAN single points of the bulk references in our DFT code, 3 runs (1 to 2 atoms): 4 to 7 s each on 16 vCPUs (AMD EPYC)."]}